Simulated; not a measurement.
{"formula": "LiYSiO4", "space_group": "P2_1/c", "property": "electronic permittivity and Born charges", "method": {"name": "HSE06 perturbation theory, with the ions held, on the structure from r²SCAN", "program": "dft", "known_error": "In our tests of HSE06 on 19 crystals without moments, the electronic permittivity was typically 2% from the measured one, and at worst 35% too low."}, "notes": ["The indices and the reflectance, at normal incidence, hold well below the gap and above the vibrations, and the polarisability is by Clausius and Mossotti's relation. A single permittivity is a mean over directions, and the single index and the reflectance follow from the mean electronic permittivity. The principal indices are listed lowest first, and the birefringence is their spread.", "Tensors have x along a and y in the plane of a and b, and a Born tensor is that of the atom at its site's listed position, with a row for each direction of the field. An element's sites are numbered in the structure's order.", "The structure's stability wasn't tested in HSE06.", "The remaining notes are on the crystal's structure and ground state.", "The gap in r²SCAN is typically 20 to 30% too narrow, by our tests."], "values": {"electronic_permittivity": 2.9, "refractive_index": 1.7, "principal_refractive_indices": [1.672, 1.707, 1.727], "birefringence": 0.056, "reflectance_below_the_gap": 0.068, "electronic_polarisability_Å3_per_formula_unit": 7.67, "electronic_permittivity_tensor": [[2.98, 0, 0.02], [0, 2.79, 0], [0.02, 0, 2.92]], "born_charges_e": [{"site": "Li", "mean": 1.08, "tensor": [[1.0, 0, -0.06], [-0.03, 1.2, 0.04], [-0.06, -0.03, 1.06]]}, {"site": "Y", "mean": 3.6, "tensor": [[3.78, -0.11, 0.05], [-0.19, 3.49, 0.23], [0.07, 0.35, 3.54]]}, {"site": "Si", "mean": 2.97, "tensor": [[3.32, -0.18, 0.08], [-0.1, 2.45, -0.1], [0.04, 0.12, 3.14]]}, {"site": "O1", "mean": -1.78, "tensor": [[-1.36, -0.19, -0.1], [-0.21, -1.85, 0.03], [-0.08, 0.07, -2.12]]}, {"site": "O2", "mean": -1.9, "tensor": [[-1.91, -0.15, 0.04], [-0.15, -1.78, -0.02], [0.03, 0.01, -2.0]]}, {"site": "O3", "mean": -2.01, "tensor": [[-2.52, 0.07, -0.47], [0.06, -1.78, -0.47], [-0.47, -0.43, -1.73]]}, {"site": "O4", "mean": -1.97, "tensor": [[-2.31, -0.05, 0.46], [-0.09, -1.73, 0.49], [0.47, 0.47, -1.88]]}]}, "structure": {"cell": {"a": 5.405, "b": 6.181, "c": 10.835, "beta": 113.59}, "sites": [["Li", "4e", 0.0799, 0.1337, 0.4305], ["Y", "4e", 0.4465, 0.6177, 0.6523], ["Si", "4e", 0.0947, 0.6512, 0.3588], ["O", "4e", 0.1843, 0.6633, 0.9747], ["O", "4e", 0.2252, 0.0713, 0.9447], ["O", "4e", 0.2312, 0.1402, 0.2236], ["O", "4e", 0.2393, 0.6613, 0.2518]], "relaxed_in": "r²SCAN", "starting_structure": "a calculated one from the Materials Project"}, "ground_state": {"method": "r²SCAN", "program": "dft", "energy_above_hull_meV_per_atom": 0, "magnetic_order": "none"}, "run_times": {"this_property": ["HSE06 single point (28 atoms, 12 k-points): 14 s on 16 vCPUs (AMD EPYC).", "HSE06 DFPT permittivity and Born charges with their ground state (28 atoms, 12 k-points, further k-points of its own for the field's response): 80 s on 16 vCPUs (AMD EPYC).", "Together these used 25 vCPU-minutes."]}}